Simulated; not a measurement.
{"film": "amorphous In–Ga–Zn oxide (In:Ga:Zn = 5:1:3)", "defect": "one added H", "method": "Plane-wave PAW DFT in VASP 6.6.1, with the potentials In_d, Ga_d_GW, Zn, O and H, at 450 eV, in a periodic amorphous cell of about 72 metal atoms, made self-consistent at the one k-point (¼, ¼, ¼). Each run begins with a rough one in PBEsol, which in a charged cell gives a BRMIX warning, as it starts from neutral atoms. Every run is a single point at a structure that r²SCAN relaxed in our DFT code, in a cell that a learned potential had quenched. A defect's structure is a minimum from a search about one site. It needn't be the lowest there, nor its charge the stable one. The cell has one defect for about 100 O, and a uniform background cancels any charge. Its O are matched to the perfect film's by the least movement, which also names any vacant site, and a distance from the defect is from the nearest of that site and its H. r²SCAN and LAK are meta-GGAs, and HSE06 is a screened hybrid. A shift is a core electron's binding energy, as XPS sees it, less its element's mean in the perfect cell. An initial-state shift has no hole, and is that of the depth of r²SCAN's 1s level, for the metals too. A shift with the hole comes from the cost in total energy of taking an electron from one atom's O 1s, In 3d, Ga 2p or Zn 2p shell and out of the cell, while the valence electrons relax, without spin, and the atoms and the other core electrons are held. That cost less the 1s level's depth is set against its mean over eight O, or two atoms of that metal, drawn at random from the perfect cell, and the difference is added to the initial-state shift. A defect's cell is aligned with the perfect one on the levels of the half of the atoms that lie furthest from the defect. The atoms described are any hydroxyl's O, the nearest metal to any H on metal and, where electrons are trapped, the nearby metal or pair of metals whose spheres gain most s electrons in r²SCAN. Beside an H, those must also match the metals that hold the electrons in our DFT code. If that leaves no O or no metal, the most changed one is added, which is that within 4 Å whose 1s level the defect moves most, up or down. In, Ga and Zn count as bonded to O within 2.65, 2.35 and 2.5 Å, and to H within 2.45, 2.2 and 2.25, and H to O within 1.3.", "film's_making": "The film is modelled by 6 cubic, periodic and stoichiometric cells of 168 atoms, with no surface and no hydrogen of their own. A learned potential cooled each from a melt, at 10 K/ps from 1,900 to 700 K, at no pressure. 2 more of this film's cells were dropped for beginning to crystallise. r²SCAN relaxed the cells to zero pressure, though a cube keeps a shear stress of about 1 GPa, and aged them: it put a vacancy (neutral, and +2) or a proton at each O, or a hydride beside each metal atom, relaxed, undid that and relaxed again, and kept any form that was over 0.04 eV lower with no O–O or metal–metal bond. A wider search can still find lower ones. A sputtered or ALD film isn't made so, and its structure may differ.", "known_errors": "An initial-state shift can have the wrong sign beside a defect: in our first 450 or so defects, r²SCAN's hole added 0.4 to 1.0 eV at a hydroxyl, and took 0.3 to 1.0 eV from a metal with trapped electrons, 0.2 ± 0.1 from a hydride's metal and 0.1 ± 0.2 from an O beside a vacancy. Beside a charged defect that was alone, with no free carriers, the shifts would be roughly 0.2 eV higher for each positive charge and lower for each negative one, which can be 100% of them, and that isn't added. The few drawn atoms leave the zero of the shifts with a hole unsure by about 0.04 eV, or 8% of a shift of 0.5 eV. In five defects' cells, a cutoff of 600 eV or four k-points moved r²SCAN's shifts by at most 0.01 eV, or 2% of their mean size. Between gases, such shifts were within about 5% of those of PySCF with all electrons, though each metal had only two or three gases. No larger cell was tried, and no second code has repeated a film.", "lab_check": "Against hydroxyls' measured O 1s shifts in eight crystalline hydroxides and oxyhydroxides, r²SCAN's were 14% (0.16 eV) off on average, mostly too small, which passes our bar of 25%. LAK's and HSE06's were 12% off. In amorphous InGaZnO₄, ZnGa₂O₄ and ZnAl₂O₄, seven separations of O 1s from a metal's line, less the same in that metal's own oxide, were 92% (0.23 eV) off in r²SCAN, which misses that bar, though the sources themselves scatter by 0.1 to 0.3 eV. The shifts of metal–metal bonds in GaSe and InSe had the right sign and were 33% too small, but are too few for a test. No shift at a vacancy or a hydride was checked.", "series": "XPS shifts: added H atoms in amorphous In–Ga–Zn oxide (In:Ga:Zn = 5:1:3)", "cell": {"name": "cell 3, site 125", "atoms_with_no_defect": "In40 Ga8 Zn24 O96", "side_Å": 12.96, "film's_density_g/cm³": 6.31}, "charge": "+1", "hydrogen_is": "a hydroxyl", "atoms_within_4_Å_of_the_defect_or_described_below,_by_their_numbers_in_this_cell,_xyz_in_Å": "H 168: 0.00 0.00 0.00; O 91: 0.32 0.87 0.38; O 148: -0.24 -1.57 -0.63; Zn 64: 0.12 -0.63 -2.30; Ga 42: -0.29 2.60 -0.31; In 34: -0.37 0.66 2.52; In 20: 2.42 1.23 -0.49; O 160: -2.24 1.02 1.46; O 109: 2.69 -1.10 -0.34; O 136: 1.41 0.93 -2.44; In 24: -0.65 -2.81 1.11; O 125: -1.43 -1.34 2.42; O 88: 1.54 -0.19 2.79; O 90: -1.14 2.39 -1.89; In 27: 1.46 -2.79 -1.13; In 0: -3.08 -0.85 1.11; O 120: -3.23 -0.70 -1.04; O 78: 1.43 3.13 -0.55; In 3: 2.63 -1.56 1.72; In 5: -2.62 0.94 -2.40; O 146: -1.03 0.16 -3.53; O 121: 1.44 -3.25 1.03; O 165: 1.65 -1.79 -3.00; O 98: -1.10 3.59 0.97; O 122: 3.39 1.63 1.29", "atoms": [{"line": "O 1s of atom 91", "is": "a hydroxyl's O", "neighbours_(and_how_many_O_each_metal_has)": "Ga at 1.96 Å (4 O), In at 2.27 Å (6 O), In at 2.30 Å (6 O); H at 1.001 Å", "from_the_defect_Å": 1.0, "in_the_perfect_film": "Ga at 1.89 Å (4 O), Zn at 2.10 Å (4 O), In at 2.24 Å (6 O), In at 2.27 Å (6 O)", "moved_from_there_Å": 0.22, "initial-state_shift_in_r²SCAN_eV": 1.02, "of_which_the_change_from_the_perfect_film_eV": 1.05, "shift_with_the_hole_eV": {"r²SCAN": 1.65, "LAK": 1.81, "HSE06": 1.68}}, {"line": "Ga 2p of atom 42", "is": "the most changed metal within 4 Å", "neighbours": "O at 1.80, 1.81, 1.82 and 1.96 Å; nearest metal Ga at 3.02 Å", "from_the_defect_Å": 2.63, "in_the_perfect_film": "O at 1.82, 1.83, 1.83 and 1.89 Å; nearest metal In at 3.00 Å", "moved_from_there_Å": 0.04, "initial-state_shift_in_r²SCAN_eV": 0.04, "of_which_the_change_from_the_perfect_film_eV": 0.32, "shift_with_the_hole_eV": {"r²SCAN": 0.11, "LAK": 0.1, "HSE06": 0.12}}], "other_atoms_within_4_Å": {"columns": "the atom (and its neighbours), its distance from the defect in Å, its initial-state shift in r²SCAN, and the change in that from the perfect film, in eV", "rows": ["O 148 (In2Zn) 1.71 0.05 0.11", "Zn 64 (4 O) 2.39 0.35 0.04", "In 34 (6 O) 2.64 -0.07 0.15", "In 20 (6 O) 2.76 -0.01 0.17", "O 160 (In2Ga) 2.86 0.02 0.15", "O 109 (In4) 2.92 0.37 0.12", "O 136 (In3Zn) 2.97 0.09 0.18", "In 24 (5 O) 3.09 0.35 0.20", "O 125 (In4) 3.11 0.32 0.11", "O 88 (In3) 3.19 -0.42 0.10", "O 90 (In2Ga) 3.26 -0.04 0.01", "In 27 (6 O) 3.35 0.12 0.16", "In 0 (5 O) 3.39 0.26 0.09", "O 120 (In4) 3.46 0.32 0.08", "O 78 (In2Ga) 3.48 -0.18 0.17", "In 3 (5 O) 3.51 -0.13 0.06", "In 5 (6 O) 3.68 -0.13 -0.06", "O 146 (In2Zn2) 3.68 -0.09 0.10", "O 121 (In4) 3.70 0.64 0.12", "O 165 (In3Zn, was In3) 3.87 0.49 0.50", "O 98 (Ga2Zn) 3.88 -0.04 0.07", "O 122 (In3) 3.97 -0.49 0.04"]}, "initial-state_shifts_in_r²SCAN_of_the_cell's_95_O_other_than_a_hydroxyl's": {"mean_change_from_the_perfect_film_of_the_14_within_4_Å_eV": 0.13, "greatest_eV": {"here": 0.91, "at_the_same_sites_in_the_perfect_film": 0.79}, "number_over_+0.8_eV": {"here": 1, "at_the_same_sites_in_the_perfect_film": 0}}, "rough_addition_to_the_shifts_beside_the_defect_if_it_were_alone,_with_no_background_or_free_carriers,_as_a_point_charge_in_the_film's_calculated_static_permittivity_eV": 0.18, "mean_seconds_for_one_hole_on_16_vCPUs,_with_the_last_two_starting_from_r²SCAN's_orbitals": {"the start in PBEsol": 360, "r²SCAN": 475, "LAK": 574, "HSE06": 2951}, "run_times": ["r²SCAN ground state, with core levels and field gradients, in VASP, 2 runs (168 to 169 atoms): 543 to 821 s each on 16 vCPUs (AMD EPYC, Intel Xeon).", "single points with a core hole in r²SCAN, then LAK, then HSE06, in VASP, 2 runs (169 atoms): 4,307 to 4,416 s each on 16 vCPUs (AMD EPYC).", "LAK ground state, with core levels and field gradients, in VASP (169 atoms): 689 s on 16 vCPUs (AMD EPYC).", "HSE06 ground state, with core levels and field gradients, in VASP (169 atoms): 3,064 s on 16 vCPUs (AMD EPYC)."]}